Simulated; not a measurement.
{"formula": "BaSn2O3", "space_group": "C2", "property": "spontaneous polarisation and its reversal", "method": {"name": "r²SCAN, by the Berry phase along a path from a relaxed non-polar structure, at 0 K", "program": "The DFT code, with our own scripts for that structure, the path, the branch and the barrier", "known_error": "In our tests on 22 ferroelectric phases, the polarisation at 0 K was typically 28% from the one measured at finite temperature and usually too high, by half or more in all five with barriers under 5 meV per atom. At worst it was 6.6 times the measured one in SrBi₂Ta₂O₉ and 3.5 times in Sn₂P₂S₆, or 1.9 and 2.3 times other published values, which we took up only after seeing those misses. No measurement tests the barrier or the field."}, "notes": ["The polarisation is the change from the reference, a non-polar structure halfway to the reversed crystal, on the one branch that the Berry phase follows over 6 points of a path from there to the crystal, which are interpolated and not relaxed. It is the charge that this route carries, and one that moves other atoms, or turns whole molecules, can give another size or the opposite sign.", "The reference was relaxed with its symmetry held, and is given with its own axes, origin and order of sites.", "The reference is the top of the path. Another route could be easier.", "The ideal field comes from the path's steepest slope of the energy against the polarisation, with the whole crystal turning over at once. Real crystals switch at far lower fields, by moving the walls between domains, if they don't break down first.", "Of six far references that were found, DFT was given only the two that a learned potential, PET-OMat, chose after relaxing each itself. No value here is the potential's.", "References were sought only in the crystal's primitive cell. An antipolar order that needs a larger cell wasn't tried, and could lie far lower, even below the crystal.", "Where a cation has a lone pair, as Pb, Bi and Sn can, r²SCAN can greatly overstate the polar distortion, as it did in PbTiO₃ and Sn₂P₂S₆.", "The values leave out spin–orbit coupling.", "The remaining notes are on the crystal's structure and ground state.", "The gap in r²SCAN is typically 20 to 30% too narrow, by our tests."], "caution": "Some of these results are doubtful; see the notes after them.", "structure": {"cell": {"a": 10.731, "b": 5.851, "c": 8.148, "beta": 92.01}, "sites": [["Ba", "2a", 0, 0, 0], ["Ba", "2b", 0, -0.0066, 0.5], ["Sn", "4c", 0.1772, 0.5013, 0.7225], ["Sn", "4c", 0.1781, 0.4699, 0.1982], ["O", "4c", 0.1396, 0.8496, 0.7587], ["O", "4c", 0.1401, 0.1289, 0.2627], ["O", "4c", 0.163, 0.3767, 0.9549]], "relaxed_in": "r²SCAN", "starting_structure": "a calculated one from the Open Quantum Materials Database"}, "values": {"spontaneous_polarisation_μC_per_cm2": 9.1, "switching_barrier_upper_bound_meV_per_atom": 23.1, "polar_well_depth_upper_bound_meV_per_atom": 23.1, "ideal_switching_field_upper_bound_MV_per_cm": 31.2, "its_components_along_the_axes_μC_per_cm2": {"b": 9.1}, "quanta_between_branches_μC_per_cm2": {"b": 36.7}, "shifts_along_the_polarisation_Å": {"Ba1": 0.28, "Ba2": 0.24, "Sn1": 0.2, "Sn2": 0.19, "O1": 0.17, "O2": 0.27, "O3": -0.44}, "reference_band_gap_eV": 1.04, "reference_energy_above_the_crystal_meV_per_atom": 23.1, "reference_structure": {"space_group": "C222", "cell": {"a": 5.828, "b": 10.707, "c": 8.232}, "sites": [["Ba", "2a", 0, 0, 0], ["Ba", "2d", 0, 0, 0.5], ["Sn", "8l", 0.0147, 0.3263, 0.7565], ["O", "4g", 0, 0.3452, 0], ["O", "8l", 0.1315, 0.1406, 0.745]]}}, "ground_state": {"method": "r²SCAN", "program": "dft", "energy_above_hull_meV_per_atom": 92, "magnetic_order": "none"}, "notes_on_the_results": {"notes": ["Those differ slightly, which adds to the error of any difference between the runs, and can by itself fail a check.", "The shifts of the crystal's sites run from the reference to the crystal, and are measured from the mean of the O atoms. The largest shift in any direction is 0.58 Å, of O.", "The path has a gap at every point that was calculated.", "Another reference, in space group Cmmm, lies 155 meV per atom above the crystal. Its unrelaxed path's barrier is 155 meV per atom. It gives the same polarisation.", "The search went on to far references, which take a large shear, or a shift of over 1.2 Å for some atom or 0.56 Å as a root mean square. Their paths' values are printed only for comparison, since a real crystal may well not switch by so long a route.", "A far one, in space group C2/m, lies 149 meV per atom above the crystal. Its unrelaxed path's barrier is 149 meV per atom, and it carries 64.3 μC/cm².", "A far one, in space group C2/c, lies 186 meV per atom above the crystal. Its unrelaxed path's barrier is 202 meV per atom, and it carries 27.6 μC/cm².", "The remaining notes are on the crystal's structure and ground state.", "Another structure of this formula, one from OQMD in space group C2/c, lies 8 meV per atom below the crystal."]}, "run_times": {"this_property": ["r²SCAN relaxation, 5 runs (12 atoms): from 11 s (36 k-points, 2 steps) to 30 s (36 k-points, 12 steps) on 4 vCPUs (AMD EPYC), summing to 1.8 min.", "r²SCAN relaxation, 3 runs (12 atoms): from 7 s (45 k-points, 2 steps) to 15 s (72 k-points, 7 steps) on 16 vCPUs (AMD EPYC), summing to 33 s.", "r²SCAN single point, 3 runs (12 atoms): from 19 s (144 k-points) to 22 s (180 k-points) on 4 vCPUs (AMD EPYC), summing to 62 s.", "r²SCAN single point with band energies, 5 runs (12 atoms): from 9 s (36 k-points, bands at 92 k-points) to 14 s (108 k-points, bands at 169 k-points) on 16 vCPUs, summing to 54 s.", "r²SCAN single point with band energies, 7 runs (12 atoms): from 13 s (45 k-points, bands at 19 k-points) to 31 s (48 k-points, bands at 56 k-points) on 4 vCPUs (AMD EPYC), summing to 2.2 min.", "r²SCAN single point with Berry-phase polarisation, 26 runs (12 atoms): from 25 s (144 k-points) to 39 s (180 k-points) on 4 vCPUs (AMD EPYC), summing to 14 min.", "r²SCAN single point with Berry-phase polarisation, 6 runs (12 atoms): from 14 s (245 k-points) to 18 s (196 k-points) on 16 vCPUs (AMD EPYC), summing to 90 s.", "r²SCAN single point with Berry-phase polarisation (12 atoms, 196 k-points): 59 s on 4 vCPUs (AMD EPYC).", "The learned potential PET-OMat, screening of polarisation-switching paths (12 atoms, 6 paths): 35 s on 4 vCPUs (AMD EPYC).", "Together these used 2.1 vCPU-hours."]}}